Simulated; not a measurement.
{"formula": "Ir2PdZn8", "space_group": "Immm", "property": "plasma frequency and Fermi velocity", "method": {"name": "r²SCAN", "program": "The DFT code and BoltzTraP2 26.3.1", "known_error": "In our tests on 28 metals, its plasma frequencies missed the measured ones by 13% in the median and were mostly too high, most of all in the magnets Fe and FeSn, at 1.7 and 2.6 times the measured."}, "notes": ["BoltzTraP2 interpolated the bands from 221 irreducible k-points. The sums over the Fermi surface are at 300 K, without spin–orbit coupling. The plasma frequency is Drude's, unscreened. All electrons are taken to have one mean free path λ, which isn't calculated. Correlations that make electrons heavier are left out."], "structure": {"cell": {"a": 4.143, "b": 6.894, "c": 11.04}, "sites": [["Ir", "4i", 0, 0, 0.2906], ["Pd", "2a", 0, 0, 0], ["Zn", "4h", 0, 0.1835, 0.5], ["Zn", "4j", 0.5, 0, 0.1443], ["Zn", "8l", 0, 0.2969, 0.1483]], "relaxed_in": "r²SCAN", "starting_structure": "a calculated one from the Alexandria database"}, "values": {"plasma_frequency_eV": 4.97, "rms_fermi_velocity_1e5_m_per_s": 6.88, "resistivity_times_mean_free_path_1e-16_ohm_m2": 14.3, "lowest_plasma_frequency_eV": 3.26, "highest_plasma_frequency_eV": 6.42, "resistivity_times_mean_free_path_along_best_axis_1e-16_ohm_m2": 8.94, "resistivity_times_mean_free_path_along_worst_axis_1e-16_ohm_m2": 30.1}, "ground_state": {"method": "r²SCAN", "program": "dft", "energy_above_hull_meV_per_atom": 55, "magnetic_order": "none"}, "notes_on_the_results": {"notes": ["The plasma frequency is 6.42 eV along a, 4.73 along b and 3.26 along c, with a root mean square of 4.97. On their own k-mesh, these sums have 0.29 states per eV and atom at the Fermi level.", "The resistivity times λ is 8.94 × 10⁻¹⁶ Ω m² along a, 15.3 along b and 30.1 along c, with a harmonic mean of 14.3."]}, "run_times": {"this_property": ["r²SCAN single point with band energies, 3 runs (11 atoms, 300 k-points): from 9 s (bands at 98 k-points) to 16 s (bands at 320 k-points) on 16 vCPUs (AMD EPYC), summing to 39 s.", "BoltzTraP2, band interpolation and Boltzmann transport, 2 runs (11 atoms, 5 bands): 9 s (98 irreducible k-points) and 9 s (221 irreducible k-points) on 4 vCPUs (Intel Xeon).", "Together these used 12 vCPU-minutes."]}}